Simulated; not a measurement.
{"formula": "CaAu3InAl", "space_group": "C2/c", "property": "optical response and colour of a metal", "method": {"name": "r²SCAN", "program": "dft", "known_error": "In our tests on 21 metals, its reflectance near 633 nm missed the measured one by 4 percentage points in the median, but by 19 to 28 in copper, TiN and AuAl₂, and in an earlier test by 38 in VN."}, "notes": ["The spectrum is that of independent particles, without local fields or spin–orbit coupling. The free electrons' damping isn't calculated, but taken as 0.1 eV. The transitions between bands are smeared by 0.1 eV, and their lifetimes, which would smooth peaks and dips, are left out.", "A reflectance is a flat surface's at normal incidence, and the colour is that of its mirror reflection in daylight. They and ε are means over polarisations. The film is free-standing and has that mean ε, and the sunlight is AM1.5G. The sphere is far smaller than the wavelength, and a value for a range is a mean over photon energy.", "r²SCAN puts the filled d bands of Au too high, so any transitions from them begin too low, in a true metal by some tenths of an eV.", "The lowest plasmon is taken as the first energy at which ε₁ rises through zero with an ε₂ under 2, or under 5 if that zero is sharp. The strongest peak of energy loss can lie far higher. Over 8 eV ε₁ often grazes zero, so the plasmon can be many eV wide, and another zero could have counted. Its energy hasn't been tested against measurement."], "values": {"unscreened_plasma_energy_of_free_electrons_eV": 4.37, "least_unscreened_plasma_energy_over_polarisations_eV": 3.03, "polarisation_of_plasmon_and_onset": "in the direction in which the crystal conducts best", "lowest_plasmon_eV": 10.36, "interband_onset_eV": null, "reflectance_percent": {"450 nm": 68, "550 nm": 71, "633 nm": 72, "650 nm": 72}, "permittivity_at_633_nm": {"ε1": -16, "ε2": 19}, "interband_ε2": {"0.5 eV": 97, "0.75 eV": 69, "1 eV": 48, "1.25 eV": 40, "1.5 eV": 30, "2 eV": 18, "3 eV": 7.9, "5 eV": 4.0}, "plasmonic_quality_−ε1/ε2_at_633_nm": 0.83, "colour_CIELAB": {"L*": 87, "a*": 0, "b*": 2, "C*": 2}, "sunlight_absorbed_by_an_opaque_piece_percent": 28, "daylight_through_a_10_nm_film_percent": 24, "width_of_hyperbolic_range_eV": 0.0, "absorption_of_a_small_sphere_in_water_um2_per_um3": {"400 to 700 nm": 15, "700 to 1350 nm": 3.3}, "mean_interband_ε2_from_800_to_2500_nm": 53}, "structure": {"cell": {"a": 6.398, "b": 14.171, "c": 6.042, "beta": 108.27}, "sites": [["Ca", "4e", 0, 0.2303, 0.25], ["Au", "4e", 0, 0.8045, 0.25], ["Au", "8f", 0.2131, 0.4252, 0.4244], ["In", "4e", 0, 0.6096, 0.25], ["Al", "4e", 0, 0.988, 0.25]], "relaxed_in": "r²SCAN", "starting_structure": "a calculated one from the Alexandria database"}, "ground_state": {"method": "r²SCAN", "program": "dft", "energy_above_hull_meV_per_atom": 97, "magnetic_order": "none"}, "notes_on_the_results": {"notes": ["The free electrons' plasma energy is 4.37 eV (6.0 at 28° from a, 3.4 at 46° from c and 3.0 along b). The plasmon is given for light polarised in the direction in which the crystal conducts best. With the transitions between bands, the lowest plasmon lies at 10.36 eV, where that polarisation's ε₁ rises through zero and ε₂, with the free electrons' part, is 1.2.", "For light polarised in the direction in which the crystal conducts best, the ε₂ of the transitions between bands is already over 1 at 0.3 eV, the lowest energy that is looked at, so no onset is given. A clear window, in which it stays under 1 just above the plasmon, is looked for only where the plasmon lies under 5 eV.", "At 633 nm, by axis, ε is −24 + 14i at 33° from a, −18 + 25i along b and −5.3 + 19i at 51° from c. Depending on the polarisation, the reflectance runs from 59 to 83%, a contrast of 24 points.", "The absorption of a small sphere of it in water has no strong, clear peak between 0.5 and 5 eV, but rises to 104 μm² per μm³ by 5 eV. The sphere's plasmon needs ε₁ near −3.5 and a small ε₂.", "From 0.31 eV to 0.81 eV, ε₁ is negative for one polarisation and positive for another. But to count as hyperbolic it has to be larger in size than ε₂ in both, and no such range is 0.05 eV wide. Within that stretch it comes nearest at 0.51 eV, where ε is −184 + 163i at 30° from a and 22 + 101i along b."]}, "run_times": {"this_property": ["r²SCAN single point with independent-particle optics (12 atoms, 240 k-points, 120-point k-mesh for the optics, 168 bands, k·p interpolation between the k-points): 1.8 min on 16 vCPUs (Intel Xeon)."]}}